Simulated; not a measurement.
{"series": "Hf0.75Zr0.25O2 with n Ca on cation sites and n anion vacancies, in a cell of 32 formula units, stress-free", "what_changes": "the number n", "about": "These values are gathered from the members' own records, and the series may have further members that aren't given here. A pair of members is compared in the methods that have both. The methods disagree on it if two put it in opposite orders, each by more than any stated margin, and it's otherwise too close to tell if one is within that margin. Signs are counted likewise. A percentage is null where the mean size is within the margin. Agreement between methods doesn't show that they're right.", "quantities": [{"quantity": "the monoclinic (P2₁/c) phase's energy over the polar phase's, in meV per formula unit", "methods_and_checks": ["DFT, from structures that the learned potential PET-MAD proposed. Each semilocal functional has its own relaxations, and any other method is a single point on those of r²SCAN+rVV10. The nearest checks against measurements follow, for r²SCAN+rVV10. The tetragonal phase's energy over the monoclinic's at 0 K, against the heats of that change in hot HfO2 and ZrO2: 28% too high on 2 values (mark 30%); the change is 98% off. This missed our marks. Whether the dopants with which one lab found a high remanent polarisation (Y, La, Sr, Ba, Nd, Sm and Er) favour polar over monoclinic HfO2, at 6.25%, more than those with a low one (Al, Ga, In, Mg, Co and Ni): 42 of 42 pairs go the right way. This met our marks. The order within either group wasn't tested. Which way HfO2's phases move with more Y, Sr, Ba, Mg or Ce, against experiment: 5 of 6 go the right way. This met our marks. The wrong one is Mg's."], "members": [{"member": "n = 0 (Hf24Zr8O64)", "r²SCAN+rVV10": -41.5, "r²SCAN": -58.7, "PBEsol": -58.6, "LDA": -46.8, "HSE06": -67.5}, {"member": "n = 1 (Hf23Zr8CaO63)", "r²SCAN+rVV10": -35.1, "r²SCAN": -51.8, "PBEsol": -51.4, "LDA": -39.8, "HSE06": -61.4}, {"member": "n = 2 (Hf23Zr7Ca2O62)", "r²SCAN": -45.1, "PBEsol": -45.0, "LDA": -33.3, "HSE06": -55.3}]}, {"quantity": "the tetragonal (P4₂/nmc) phase's energy over the polar phase's, in meV per formula unit", "methods_and_checks": ["DFT, from structures that the learned potential PET-MAD proposed. Each semilocal functional has its own relaxations, and any other method is a single point on those of r²SCAN+rVV10. The nearest checks against measurements follow, for r²SCAN+rVV10. The tetragonal phase's energy over the monoclinic's at 0 K, against the heats of that change in hot HfO2 and ZrO2: 28% too high on 2 values (mark 30%); the change is 98% off. This missed our marks. Whether the dopants with which one lab found a high remanent polarisation (Y, La, Sr, Ba, Nd, Sm and Er) favour polar over monoclinic HfO2, at 6.25%, more than those with a low one (Al, Ga, In, Mg, Co and Ni): 42 of 42 pairs go the right way. This met our marks. The order within either group wasn't tested. Which way HfO2's phases move with more Y, Sr, Ba, Mg or Ce, against experiment: 5 of 6 go the right way. This met our marks. The wrong one is Mg's."], "members": [{"member": "n = 0 (Hf24Zr8O64)", "r²SCAN+rVV10": 67.5, "r²SCAN": 69.4, "PBEsol": 62.8, "LDA": 53.7, "HSE06": 65.6}, {"member": "n = 1 (Hf23Zr8CaO63)", "r²SCAN+rVV10": 45.1, "r²SCAN": 48.2, "PBEsol": 42.4, "LDA": 31.2, "HSE06": 45.1}, {"member": "n = 2 (Hf23Zr7Ca2O62)", "note": "Its own record lists a doubt. The cell that is listed as tetragonal is so only on average. It has distorted with the cell's own period, and only 44% of the Hf and Zr that could have eight bonds keep them. An undistorted tetragonal phase would lie higher.", "r²SCAN": -11.7, "PBEsol": -14.3, "LDA": -23.1, "HSE06": -14.2}]}, {"quantity": "the polar phase's gap, in eV", "methods_and_checks": ["DFT, from structures that the learned potential PET-MAD proposed. Each semilocal functional has its own relaxations, and any other method is a single point on those of r²SCAN+rVV10. The gap counts a defect's level. The nearest checks against measurements follow. The HSE06 gap, against a film of Hf0.5Zr0.5O2: 6% too high on 1 value (mark 10%). This met our marks."], "members": [{"member": "n = 0 (Hf24Zr8O64)", "r²SCAN+rVV10": 4.68, "r²SCAN": 4.67, "PBEsol": 4.12, "LDA": 4.14, "HSE06": 5.82}, {"member": "n = 1 (Hf23Zr8CaO63)", "r²SCAN+rVV10": 3.91, "r²SCAN": 3.99, "PBEsol": 3.53, "LDA": 3.48, "HSE06": 5.06}, {"member": "n = 2 (Hf23Zr7Ca2O62)", "r²SCAN+rVV10": 3.92, "r²SCAN": 4.0, "PBEsol": 3.53, "LDA": 3.49, "HSE06": 5.07}], "agreement": {"margin": 0.03, "all methods": {"on_each_member's_sign": {"agree": 3, "disagree": 0}, "on_each_pair's_order": {"agree": 2, "disagree": 0, "too_close_to_tell": 1}}, "r²SCAN against r²SCAN+rVV10": {"on_each_member's_sign": {"agree": 3, "disagree": 0}, "on_each_pair's_order": {"agree": 2, "disagree": 0, "too_close_to_tell": 1}, "mean_difference": 0.05, "mean_absolute_difference_as_percent_of_the_mean_size": 1.4, "mean_absolute_difference_in_changes_between_members_as_percent_of_their_mean_size": 11.7}, "PBEsol against r²SCAN+rVV10": {"on_each_member's_sign": {"agree": 3, "disagree": 0}, "on_each_pair's_order": {"agree": 2, "disagree": 0, "too_close_to_tell": 1}, "mean_difference": -0.443, "mean_absolute_difference_as_percent_of_the_mean_size": 10.6, "mean_absolute_difference_in_changes_between_members_as_percent_of_their_mean_size": 23.4}, "LDA against r²SCAN+rVV10": {"on_each_member's_sign": {"agree": 3, "disagree": 0}, "on_each_pair's_order": {"agree": 2, "disagree": 0, "too_close_to_tell": 1}, "mean_difference": -0.467, "mean_absolute_difference_as_percent_of_the_mean_size": 11.2, "mean_absolute_difference_in_changes_between_members_as_percent_of_their_mean_size": 14.3}, "HSE06 against r²SCAN+rVV10": {"on_each_member's_sign": {"agree": 3, "disagree": 0}, "on_each_pair's_order": {"agree": 2, "disagree": 0, "too_close_to_tell": 1}, "mean_difference": 1.15, "mean_absolute_difference_as_percent_of_the_mean_size": 27.5, "mean_absolute_difference_in_changes_between_members_as_percent_of_their_mean_size": 1.3}}}, {"quantity": "the barrier to uniform reversal by the tetragonal structure, in meV per formula unit", "methods_and_checks": ["DFT, from structures that the learned potential PET-MAD proposed. Each semilocal functional has its own relaxations, and any other method is a single point on those of r²SCAN+rVV10. A barrier is its top over the starting state, so it leaves out the larger climb from any lower structure on the way. Barriers have no measured values. The nearest checks against measurements follow, for r²SCAN+rVV10. The steepest slope of a uniform reversal's energy against its polarisation, on the route where it's least, against the coercive fields along c of (111) HfO2 films with Ce, Y or Zr: 7.7 times as large on 5 values (mark 50%). This missed our marks. Films switch by nuclei and moving walls."], "members": [{"member": "n = 0 (Hf24Zr8O64)", "r²SCAN+rVV10": 73.4, "r²SCAN": 72.5, "PBEsol": 69.1, "LDA": 67.3, "HSE06": 69.7}, {"member": "n = 1 (Hf23Zr8CaO63)", "r²SCAN+rVV10": 57.4, "r²SCAN": 57.0, "PBEsol": 54.1, "LDA": 51.0, "HSE06": 53.5}, {"member": "n = 2 (Hf23Zr7Ca2O62)", "r²SCAN+rVV10": 53.4, "r²SCAN": 51.2, "PBEsol": 48.7, "LDA": 48.8, "HSE06": 48.2}], "agreement": {"margin": 2.0, "all methods": {"on_each_member's_sign": {"agree": 3, "disagree": 0}, "on_each_pair's_order": {"agree": 3, "disagree": 0}}, "r²SCAN against r²SCAN+rVV10": {"on_each_member's_sign": {"agree": 3, "disagree": 0}, "on_each_pair's_order": {"agree": 3, "disagree": 0}, "mean_difference": -1.17, "mean_absolute_difference_as_percent_of_the_mean_size": 1.9, "mean_absolute_difference_in_changes_between_members_as_percent_of_their_mean_size": 9.0}, "PBEsol against r²SCAN+rVV10": {"on_each_member's_sign": {"agree": 3, "disagree": 0}, "on_each_pair's_order": {"agree": 3, "disagree": 0}, "mean_difference": -4.1, "mean_absolute_difference_as_percent_of_the_mean_size": 6.7, "mean_absolute_difference_in_changes_between_members_as_percent_of_their_mean_size": 7.0}, "LDA against r²SCAN+rVV10": {"on_each_member's_sign": {"agree": 3, "disagree": 0}, "on_each_pair's_order": {"agree": 3, "disagree": 0}, "mean_difference": -5.7, "mean_absolute_difference_as_percent_of_the_mean_size": 9.3, "mean_absolute_difference_in_changes_between_members_as_percent_of_their_mean_size": 9.0}, "HSE06 against r²SCAN+rVV10": {"on_each_member's_sign": {"agree": 3, "disagree": 0}, "on_each_pair's_order": {"agree": 3, "disagree": 0}, "mean_difference": -4.27, "mean_absolute_difference_as_percent_of_the_mean_size": 6.9, "mean_absolute_difference_in_changes_between_members_as_percent_of_their_mean_size": 7.5}}}, {"quantity": "the barrier to uniform reversal across the cation planes, in meV per formula unit", "methods_and_checks": ["DFT, from structures that the learned potential PET-MAD proposed. Each semilocal functional has its own relaxations, and any other method is a single point on those of r²SCAN+rVV10. A barrier is its top over the starting state, so it leaves out the larger climb from any lower structure on the way. Barriers have no measured values. The nearest checks against measurements follow, for r²SCAN+rVV10. The steepest slope of a uniform reversal's energy against its polarisation, on the route where it's least, against the coercive fields along c of (111) HfO2 films with Ce, Y or Zr: 7.7 times as large on 5 values (mark 50%). This missed our marks. Films switch by nuclei and moving walls."], "members": [{"member": "n = 0 (Hf24Zr8O64)", "r²SCAN+rVV10": 157.8, "r²SCAN": 171.6, "PBEsol": 161.3, "LDA": 157.1, "HSE06": 190.7}, {"member": "n = 1 (Hf23Zr8CaO63)", "r²SCAN+rVV10": 155.9, "r²SCAN": 167.7, "PBEsol": 158.3, "LDA": 155.7, "HSE06": 186.1}, {"member": "n = 2 (Hf23Zr7Ca2O62)", "r²SCAN+rVV10": 147.0, "r²SCAN": 156.3, "PBEsol": 147.3, "LDA": 146.8, "HSE06": 172.6}], "agreement": {"margin": 2.0, "all methods": {"on_each_member's_sign": {"agree": 3, "disagree": 0}, "on_each_pair's_order": {"agree": 2, "disagree": 0, "too_close_to_tell": 1}}, "r²SCAN against r²SCAN+rVV10": {"on_each_member's_sign": {"agree": 3, "disagree": 0}, "on_each_pair's_order": {"agree": 2, "disagree": 0, "too_close_to_tell": 1}, "mean_difference": 11.6, "mean_absolute_difference_as_percent_of_the_mean_size": 7.6, "mean_absolute_difference_in_changes_between_members_as_percent_of_their_mean_size": 41.7}, "PBEsol against r²SCAN+rVV10": {"on_each_member's_sign": {"agree": 3, "disagree": 0}, "on_each_pair's_order": {"agree": 2, "disagree": 0, "too_close_to_tell": 1}, "mean_difference": 2.07, "mean_absolute_difference_as_percent_of_the_mean_size": 1.3, "mean_absolute_difference_in_changes_between_members_as_percent_of_their_mean_size": 29.6}, "LDA against r²SCAN+rVV10": {"on_each_member's_sign": {"agree": 3, "disagree": 0}, "on_each_pair's_order": {"agree": 2, "disagree": 0, "too_close_to_tell": 1}, "mean_difference": -0.367, "mean_absolute_difference_as_percent_of_the_mean_size": 0.2, "mean_absolute_difference_in_changes_between_members_as_percent_of_their_mean_size": 4.6}, "HSE06 against r²SCAN+rVV10": {"on_each_member's_sign": {"agree": 3, "disagree": 0}, "on_each_pair's_order": {"agree": 2, "disagree": 0, "too_close_to_tell": 1}, "mean_difference": 29.6, "mean_absolute_difference_as_percent_of_the_mean_size": 19.3, "mean_absolute_difference_in_changes_between_members_as_percent_of_their_mean_size": 67.6}}}, {"quantity": "the barrier on the lowest free path found, in meV per formula unit", "methods_and_checks": ["DFT, from structures that the learned potential PET-MAD proposed. Each semilocal functional has its own relaxations, and any other method is a single point on those of r²SCAN+rVV10. A barrier is its top over the starting state, so it leaves out the larger climb from any lower structure on the way. On a free path the rows of atoms needn't reverse in step, so its barrier depends on the cell's size. The main method is r²SCAN+rVV10. The other methods have only the saddle that is highest in the main one. Barriers have no measured values. The nearest checks against measurements follow, for r²SCAN+rVV10. The steepest slope of a uniform reversal's energy against its polarisation, on the route where it's least, against the coercive fields along c of (111) HfO2 films with Ce, Y or Zr: 7.7 times as large on 5 values (mark 50%). This missed our marks. Films switch by nuclei and moving walls."], "members": [{"member": "n = 0 (Hf24Zr8O64)", "r²SCAN+rVV10": 58.7, "r²SCAN": 63.3, "PBEsol": 58.1, "LDA": 57.7}, {"member": "n = 1 (Hf23Zr8CaO63)", "r²SCAN+rVV10": 52.2, "r²SCAN": 52.1, "PBEsol": 48.7, "LDA": 44.8, "HSE06": 48.7}, {"member": "n = 2 (Hf23Zr7Ca2O62)", "r²SCAN+rVV10": 26.1, "r²SCAN": 30.9, "PBEsol": 27.9, "LDA": 26.6, "HSE06": 36.6}]}, {"quantity": "the polarisation that reverses by the tetragonal structure, in μC/cm²", "methods_and_checks": ["DFT, from structures that the learned potential PET-MAD proposed. Each semilocal functional has its own relaxations, and any other method is a single point on those of r²SCAN+rVV10. The nearest checks against measurements follow, for r²SCAN+rVV10. The polarisation by the tetragonal route, against spontaneous ones inferred from Y-doped HfO2 films: 12% off on 3 values (mark 20%). This met our marks. That polarisation, against √3 times the remanent one of (111) HfO2 films with Ce, Y or Zr: 2.1 times as large on 5 values (mark 20%); the changes are 46% off; 2 of 2 go the right way. This missed our marks. A remanent value counts only the part of a film that is polar and switches."], "members": [{"member": "n = 0 (Hf24Zr8O64)", "r²SCAN+rVV10": 53.8, "r²SCAN": 52.1, "PBEsol": 54.4, "LDA": 56.7}, {"member": "n = 1 (Hf23Zr8CaO63)", "r²SCAN+rVV10": 49.3, "r²SCAN": 47.8, "PBEsol": 50.0, "LDA": 52.0}, {"member": "n = 2 (Hf23Zr7Ca2O62)", "r²SCAN+rVV10": 44.6, "r²SCAN": 43.3, "PBEsol": 45.2, "LDA": 46.9}], "agreement": {"margin": 0.3, "all methods": {"on_each_member's_sign": {"agree": 3, "disagree": 0}, "on_each_pair's_order": {"agree": 3, "disagree": 0}}, "r²SCAN against r²SCAN+rVV10": {"on_each_member's_sign": {"agree": 3, "disagree": 0}, "on_each_pair's_order": {"agree": 3, "disagree": 0}, "mean_difference": -1.5, "mean_absolute_difference_as_percent_of_the_mean_size": 3.0, "mean_absolute_difference_in_changes_between_members_as_percent_of_their_mean_size": 4.3}, "PBEsol against r²SCAN+rVV10": {"on_each_member's_sign": {"agree": 3, "disagree": 0}, "on_each_pair's_order": {"agree": 3, "disagree": 0}, "mean_difference": 0.633, "mean_absolute_difference_as_percent_of_the_mean_size": 1.3, "mean_absolute_difference_in_changes_between_members_as_percent_of_their_mean_size": 1.1}, "LDA against r²SCAN+rVV10": {"on_each_member's_sign": {"agree": 3, "disagree": 0}, "on_each_pair's_order": {"agree": 3, "disagree": 0}, "mean_difference": 2.63, "mean_absolute_difference_as_percent_of_the_mean_size": 5.3, "mean_absolute_difference_in_changes_between_members_as_percent_of_their_mean_size": 6.5}}}, {"quantity": "the polarisation that reverses across the cation planes, in μC/cm²", "methods_and_checks": ["DFT, from structures that the learned potential PET-MAD proposed. Each semilocal functional has its own relaxations, and any other method is a single point on those of r²SCAN+rVV10. The nearest checks against measurements follow, for r²SCAN+rVV10. The polarisation by the tetragonal route, against spontaneous ones inferred from Y-doped HfO2 films: 12% off on 3 values (mark 20%). This met our marks. That polarisation, against √3 times the remanent one of (111) HfO2 films with Ce, Y or Zr: 2.1 times as large on 5 values (mark 20%); the changes are 46% off; 2 of 2 go the right way. This missed our marks. A remanent value counts only the part of a film that is polar and switches."], "members": [{"member": "n = 0 (Hf24Zr8O64)", "r²SCAN+rVV10": 67.8, "r²SCAN": 68.9, "PBEsol": 67.3, "LDA": 67.1}, {"member": "n = 1 (Hf23Zr8CaO63)", "r²SCAN+rVV10": 66.3, "r²SCAN": 67.2, "PBEsol": 65.9, "LDA": 65.9}, {"member": "n = 2 (Hf23Zr7Ca2O62)", "r²SCAN+rVV10": 64.4, "r²SCAN": 65.2, "PBEsol": 64.1, "LDA": 64.3}], "agreement": {"margin": 0.3, "all methods": {"on_each_member's_sign": {"agree": 3, "disagree": 0}, "on_each_pair's_order": {"agree": 3, "disagree": 0}}, "r²SCAN against r²SCAN+rVV10": {"on_each_member's_sign": {"agree": 3, "disagree": 0}, "on_each_pair's_order": {"agree": 3, "disagree": 0}, "mean_difference": 0.933, "mean_absolute_difference_as_percent_of_the_mean_size": 1.4, "mean_absolute_difference_in_changes_between_members_as_percent_of_their_mean_size": 8.8}, "PBEsol against r²SCAN+rVV10": {"on_each_member's_sign": {"agree": 3, "disagree": 0}, "on_each_pair's_order": {"agree": 3, "disagree": 0}, "mean_difference": -0.4, "mean_absolute_difference_as_percent_of_the_mean_size": 0.6, "mean_absolute_difference_in_changes_between_members_as_percent_of_their_mean_size": 5.9}, "LDA against r²SCAN+rVV10": {"on_each_member's_sign": {"agree": 3, "disagree": 0}, "on_each_pair's_order": {"agree": 3, "disagree": 0}, "mean_difference": -0.4, "mean_absolute_difference_as_percent_of_the_mean_size": 0.6, "mean_absolute_difference_in_changes_between_members_as_percent_of_their_mean_size": 17.6}}}]}